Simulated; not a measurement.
{"formula": "K2NpPuN4", "space_group": "P2/m", "property": "a calculation that gave no result", "of": {"calculation": "a calculation of field gradients", "settings": {"element": "N", "spin_orbit": false}}, "method": {"name": "a calculation of field gradients, for the crystal as relaxed in r²SCAN", "program": "dft"}, "notes": ["The remaining notes are on the crystal's structure and ground state.", "A partly filled 5f shell has several states in r²SCAN, and a calculation can end in one that is up to 0.1 eV per atom above the lowest, with another gap and another ranking of the magnetic orders.", "The ground state's moments on neptunium and plutonium are the spins alone, without the orbital moments that spin–orbit coupling brings. The real moments on neptunium and plutonium, and their order, may be quite different, or they may vanish.", "r²SCAN can choose the wrong magnetic order, or give one to a crystal that really has none."], "caution": "The crystal's structure or ground state is in some doubt; see the notes after the results.", "structure": {"cell": {"a": 6.054, "b": 3.539, "c": 6.654, "beta": 107.51}, "sites": [["K", "1a", 0, 0, 0], ["K", "1e", 0.5, 0.5, 0], ["Np", "1f", 0, 0.5, 0.5], ["Pu", "1g", 0.5, 0, 0.5], ["N", "2m", 0.2092, 0, 0.663], ["N", "2n", 0.2569, 0.5, 0.3404]], "relaxed_in": "r²SCAN", "starting_structure": "a calculated one from the Alexandria database"}, "ground_state": {"method": "r²SCAN", "program": "dft", "energy_above_hull_meV_per_atom": 0, "magnetic_order": "ferromagnetic", "kind_of_order_is_decided_in_this_method": false}, "notes_on_the_results": {"notes": ["The electrons settled in another state when they were calculated again.", "The remaining notes are on the crystal's structure and ground state.", "The magnetic order is undecided, since the lowest states are too close to rank with confidence.", "The gap depends on the order: in r²SCAN and on the same k-points, another state, with opposed spins and no net moment, has a gap that is 0.05 eV wider.", "r²SCAN puts the filled 5f levels of neptunium and plutonium too high and the empty ones too low, so the real gap may be much wider than r²SCAN's. Spin–orbit coupling, which is left out, splits the 5f bands of neptunium and plutonium, and may change the band gap markedly."]}, "run_times": {"this_calculation": ["r²SCAN single point with electric field gradients, 3 runs (8 atoms, 672 k-points, spin-polarised): 2.1 to 4.6 min each on 16 vCPUs (Intel Xeon), summing to 10 min."]}}